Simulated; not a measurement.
{"formula": "C13H15N3O3", "space_group": "Cc", "property": "orbital make-up of the electronic states", "method": {"name": "r²SCAN+rVV10, with Löwdin's projections of the states", "program": "our DFT code", "known_error": "In our tests on 61 crystals, our DFT code and VASP agreed within 0.05 eV on a centre and 1 point on a share nine times in ten, but another choice of orbitals often changes a share by 10 to 60% of itself, and typically moves a centre by 0.1 eV, or by 0.3 for an early metal's d and 0.7 for a metal's p."}, "notes": ["Our DFT code projects the states on free atoms' orbitals, made orthogonal by Löwdin's method, and our own script averages over energy, so counts and shares are approximate.", "A shell's centre is the mean energy of the middle 80% of its filled states, over all its element's atoms, and its marks are the means around their 10% and 90% points. Its count includes its share of the bonds, so a formally empty shell has one too.", "What a shell has below the lowest energy that is counted, as in the 2s bands of N, O and F, is left out, so its count can be short.", "Energies are from the valence-band top, and states are counted down to −12 eV. A shell may have gaps between its marks, so its centre is a mean and needn't be a level. Weight in a distant band can pull a mark far out, and the centre too.", "The shares of the highest filled and the lowest empty state are means over any states that are degenerate with them. Those within 0.3 eV can differ, since a flatter band nearby can outweigh that state.", "The rest of the states lies in shells that aren't named, such as most elements' outer s, or in no orbital, as between the atoms.", "The remaining notes are on the crystal's structure and ground state.", "In a crystal of molecules, the gap in r²SCAN+rVV10 was typically 35 to 45% narrower than by G₀W₀ in our tests."], "structure": {"cell": {"a": 9.013, "b": 10.643, "c": 12.456, "beta": 102.98}, "sites": [["C", "4a", 0, 0.0097, 0], ["C", "4a", 0.0263, 0.3385, 0.4325], ["C", "4a", 0.0391, 0.3426, 0.3154], ["C", "4a", 0.1332, 0.032, 0.4601], ["C", "4a", 0.1368, 0.3761, 0.6147], ["C", "4a", 0.1467, 0.0164, 0.3514], ["C", "4a", 0.2507, 0.0927, 0.5349], ["C", "4a", 0.2738, 0.0605, 0.3182], ["C", "4a", 0.2732, 0.2756, 0.1145], ["C", "4a", 0.3767, 0.1384, 0.5023], ["C", "4a", 0.39, 0.1231, 0.393], ["C", "4a", 0.4013, 0.218, 0.0746], ["C", "4a", 0.401, 0.2137, 0.9632], ["H", "4a", 0.0076, 0.3329, 0.7826], ["H", "4a", 0.0487, 0.4394, 0.2887], ["H", "4a", 0.0588, 0.0322, 0.7926], ["H", "4a", 0.1421, 0.293, 0.3072], ["H", "4a", 0.1878, 0.2041, 0.1197], ["H", "4a", 0.2179, 0.3479, 0.0573], ["H", "4a", 0.238, 0.1073, 0.6184], ["H", "4a", 0.256, 0.4218, 0.7703], ["H", "4a", 0.2834, 0.0471, 0.2339], ["H", "4a", 0.3137, 0.3161, 0.1962], ["H", "4a", 0.2921, 0.4319, 0.4615], ["H", "4a", 0.3053, 0.2501, 0.9027], ["H", "4a", 0.3501, 0.4482, 0.6631], ["H", "4a", 0.4647, 0.1891, 0.5594], ["H", "4a", 0.4412, 0.2019, 0.7615], ["O", "4a", 0.0029, 0.0152, 0.0993], ["O", "4a", 0.0144, 0.3309, 0.865], ["O", "4a", 0.3771, 0.4608, 0.4237], ["N", "4a", 0.0179, 0.3283, 0.6504], ["N", "4a", 0.1441, 0.3838, 0.5079], ["N", "4a", 0.2581, 0.4159, 0.6899]], "relaxed_in": "r²SCAN+rVV10", "starting_structure": "a measured one from the Crystallography Open Database"}, "values": {"filled_shells": {"C 2p": {"electrons_per_atom": 2.7, "centre_eV": -4.97, "lower_mark_eV": -9.2, "upper_mark_eV": -1.2}, "H 1s": {"electrons_per_atom": 0.6, "centre_eV": -5.85, "lower_mark_eV": -10.0, "upper_mark_eV": -3.2}, "O 2p": {"electrons_per_atom": 4.7, "centre_eV": -4.23, "lower_mark_eV": -8.8, "upper_mark_eV": -1.1}, "N 2p": {"electrons_per_atom": 3.9, "centre_eV": -4.6, "lower_mark_eV": -10.0, "upper_mark_eV": -0.7}}, "shares_within_0.3_eV_of_the_valence_band_top_percent": {"C 2p": 58, "N 2p": 23, "O 2p": 17, "H 1s": 1, "the rest": 1}, "shares_within_0.3_eV_of_the_conduction_band_bottom_percent": {"C 2p": 64, "N 2p": 16, "O 2p": 10, "H 1s": 5, "the rest": 5}, "shares_of_the_highest_filled_state_percent": {"C 2p": 60, "N 2p": 19, "O 2p": 19, "H 1s": 1, "the rest": 1}, "shares_of_the_lowest_empty_state_percent": {"C 2p": 57, "N 2p": 26, "H 1s": 10, "O 2p": 2, "the rest": 5}}, "ground_state": {"method": "r²SCAN+rVV10", "program": "our DFT code", "energy_above_hull_meV_per_atom": 141, "magnetic_order": "none"}, "notes_on_the_results": {"notes": ["The remaining notes are on the crystal's structure and ground state.", "Its volume ends 6% smaller than in the measured structure from which it began. The calculation leaves out thermal and zero-point expansion."]}, "run_times": {"this_property": ["Our DFT code, r²SCAN+rVV10 single point with density of states (68 atoms, 48 k-points, 320-point k-mesh for the density of states): 2.1 min on 16 vCPUs (AMD EPYC)."]}}